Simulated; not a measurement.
{"formula": "BaSbO2Cl", "space_group": "Cmcm", "property": "point defect", "of": {"defect": "Eu on Sb's site"}, "method": {"name": "r²SCAN supercell at one k-point, searched from several starting structures in PBEsol, corrected for its size, and set against HSE06's band edges", "program": "VASP 6.6.1, with our DFT code for the band edges and the permittivity, and pydefect 0.10.1 for the correction", "known_error": "Levels of a 4f shell weren't checked against measurement, but in r²SCAN Eu's lay 1.1 and 2.9 eV nearer the valence band, in two crystals, than an empirical model of spectra puts them; formation energies were 0.5 eV off for Schottky and Frenkel pairs, nearly all in halides, and a like calculation of neutral oxygen vacancies was 0.8 eV off."}, "notes": ["Charges from +2 to −2 were calculated, in a supercell of 60 atoms whose images lie 11.1 Å apart. There, at one mean-value k-point, away from Γ, VASP relaxed 14 defect structures with PBEsol, and then, with r²SCAN, the best at each charge that the defect held. A relaxation stops, often at its first step in the second functional, once it is predicted to gain under 4 meV more in the first or 8 meV in the second, and that gain is counted. One that runs out of steps may have up to 50 meV left. The size correction (after Kumagai and Oba) uses a static permittivity of 9.1 to 12.3 by axis.", "Where Eu has a partly filled d or f shell, its levels are less sure, since r²SCAN misplaces such a shell. Spin–orbit coupling is left out, though it is strong in the f shell of Eu.", "The remaining notes are on the crystal's structure and ground state.", "The gap in r²SCAN is typically 20 to 30% too narrow, by our tests."], "caution": "Some of these results are doubtful; see the notes after them.", "values": {"host_band_gap_eV": 3.98, "stable_charges": [0, -1], "further_charges_may_be_stable": true, "transition_levels": [{"charges": "0/-1", "above_valence_band_eV": 2.34, "below_conduction_band_eV": 1.64}], "formation_energy_with_fermi_level_at_valence_band_top_eV": {"0": 1.07, "-1": 3.41, "-2": 7.48}, "formation_energy_with_fermi_level_in_mid_gap_eV": 1.07, "growth_for_these_energies": {"favours_the_defect": "most", "chemical_potentials_from_elements_at_0_K_eV": {"Eu": -4.22, "Sb": 0.0}, "in_equilibrium_with": ["elemental Sb", "solid Ba₃SbO₃Cl₃ (structure by analogy)", "solid Eu₅Sb₃O₁₄ (structure by analogy)"]}, "unpaired_electrons": {"0": 6, "-1": 7}, "capture_of_a_carrier": {"charge_before": -1, "captures": "hole", "zero_phonon_line_eV": 2.34, "relaxation_energy_eV": 0.61, "mean_phonon_energy_meV": 43, "huang_rhys_factor": 13.9, "classical_barrier_to_nonradiative_capture_eV": 1.24, "emission_peak_if_radiative_eV": 1.74, "emission_width_at_300_K_eV": 0.46}}, "structure": {"cell": {"a": 5.88, "b": 12.924, "c": 5.544}, "sites": [["Ba", "4c", 0, 0.1278, 0.25], ["Sb", "4c", 0, 0.4311, 0.25], ["O", "8e", 0.2837, 0, 0], ["Cl", "4c", 0, 0.7518, 0.25]], "relaxed_in": "r²SCAN", "starting_structure": "a measured one from the Crystallography Open Database"}, "ground_state": {"method": "r²SCAN", "program": "our DFT code", "energy_above_hull_meV_per_atom": 0, "magnetic_order": "none"}, "notes_on_the_results": {"notes": ["Aligned by the mean electrostatic potential, HSE06's valence-band top lies 0.44 eV below r²SCAN's, and its conduction-band bottom 0.23 eV above r²SCAN's, whose gap is 3.31 eV with the supercell's settings. These values leave out spin–orbit coupling, which narrows the ground state's gap by 0.02 eV. Unless it is said below, a deep level stays put while those edges move, so its depth changes by that edge's shift.", "At a charge of 0, with six unpaired electrons and 97% of the atoms' spin on one Eu, it has 4 O at 2.26 Å, where Sb had 4 O at 2.08 Å. At a charge of −1, with seven unpaired electrons and 98% of the atoms' spin on one Eu, it has 4 O at 2.38 Å, where Sb had 4 O at 2.08 Å, and lies 0.3 Å off the site. At a charge of +1, with five unpaired electrons and 87% of the atoms' spin on one Eu, it has 4 O at 2.27 Å, where Sb had 4 O at 2.08 Å.", "At a charge of −1 the defect can capture a hole from the valence-band top, which frees 2.34 eV. The atoms then move, by 2.0 amu^½ Å in mass-weighted distance, and give 0.61 eV to phonons, so the emission peaks at 1.74 eV. Of that relaxation, 0.29 eV is the correction for the cell's size, mostly for the ions' polarisation beyond it. The motion and its forces are only those within the cell. By the forces that set off that motion, the phonons' mean energy is 43 meV, and so the Huang–Rhys factor is 14. That makes the band 0.38 eV wide at half its height in the cold, and 0.46 eV at 300 K. The two states' parabolas cross 1.2 eV up, which is the classical barrier to capture without light. Any error in HSE06's gap passes into these energies. Stiff modes rule the phonons' mean energy, so the Huang–Rhys factor is a lower bound. This isn't the light of a transition within Eu's own d or f shells, which wasn't calculated. The hole is taken from its band's edge, though by this method it first traps itself in this crystal, by 0.46 eV, which would lower the zero-phonon line by as much. In our tests in GaN, this method's emission peaks were 0.15 to 0.9 eV too low.", "At a charge of +1, but for the move of the valence-band top to HSE06's, holes are bound hardly more deeply than in the perfect crystal, if at all, and may lie on the host. So that charge isn't counted. Whether a charge more positive than 0 is stable isn't known, since that turns on an energy that this method can't give.", "These numbers aren't settled, and are only for information. With the Fermi level at the valence-band top, the formation energy came out at 0.66 eV at a charge of +1. Counted from the valence-band top, the runs put the level (+1/0) at 0.41 eV.", "Cl₂ and O₂ are taken as no richer than at 1000 K and 1 bar, and all else is at 0 K. With the Fermi level less than 0.57 eV below the conduction-band bottom its energy is below zero, so it would form until it had pushed the Fermi level back.", "Each charge's spin was set by Hund's rule. An electron that might trap itself beside it wasn't sought. Only the nearest neighbours are listed, so longer bonds may be left out. HSE06 often makes so wide a gap too narrow, by a few tenths of an eV or, in the widest, by over 2 eV, so levels may lie further from one edge or both than is given, and one just inside the true gap may be missed. The edges' error also passes into the formation energies of charged states, and of those with a shallow or localised carrier."]}, "run_times": {"this_property": ["Our DFT code, r²SCAN single point (10 atoms, 48 k-points): 7 s on 4 vCPUs (AMD EPYC).", "Our DFT code, HSE06 single point with band energies (10 atoms, 36 k-points, bands at 3 k-points): 43 s on 16 vCPUs (AMD EPYC).", "Our DFT code, r²SCAN single point with band energies (10 atoms, 90 k-points, bands at 4 k-points): 10 s on 4 vCPUs (AMD EPYC).", "Our DFT code, r²SCAN DFPT Γ-point phonons, permittivity and Born charges with their ground state (10 atoms, 48 k-points, further k-points of its own for the field's response): 26 s on 16 vCPUs (AMD EPYC).", "pydefect, finite-size charge corrections, 16 runs: 2 to 4 s each on 4 vCPUs, summing to 47 s.", "Its runs, timed or not, include those on the perfect crystal, and any on an element, but not those behind its hull of competing phases."]}}